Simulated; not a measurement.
{"formula": "Cs6AtBr5", "space_group": "C2/m", "property": "spin–orbit splittings at the band edges", "method": {"name": "r²SCAN with spin–orbit coupling", "program": "dft", "known_error": "In our tests on 11 semiconductors with no atom heavier than tellurium, r²SCAN's split-off energies were typically 5% under the measured ones (in Carrier and Wei, arXiv:cond-mat/0403409), while its gaps are usually too narrow, and its spin splittings have had only one test against measurement (Sakano et al., arXiv:1205.3005)."}, "notes": ["The bands, and so the gap, were made self-consistent with spin–orbit coupling, with no atom moved.", "The crystal has an inversion, which with time reversal keeps every level twofold, so no band's spins are split.", "The remaining notes are on the crystal's structure and ground state.", "Nearly all the compounds of At from which the hull is built are copies of like elements' compounds, so a missing competing phase is likelier than usual.", "Spin–orbit coupling, left out unless a result names it, is strong in At. In our r²SCAN tests it raised four astatides' formation energies by 0.2 eV per At atom, lowered KAtF₄'s by as much, and narrowed the astatides' gaps by up to 0.9 eV.", "The gap in r²SCAN+rVV10 is typically 20 to 30% too narrow, by our tests.", "With spin–orbit coupling a gap in r²SCAN+rVV10 is usually too narrow, so it needn't be nearer the real one than the gap without."], "values": {"r²SCAN_gap_without_the_coupling_eV": 4.35, "r²SCAN_gap_with_the_coupling_eV": 3.69, "valence_top_at": "Γ", "conduction_bottom_at": "Γ", "valence_spin_splitting_meV": 0, "valence_spin_splitting_coefficient_α_eV_Å": 0, "conduction_spin_splitting_meV": 0, "conduction_spin_splitting_coefficient_α_eV_Å": 0}, "structure": {"cell": {"a": 8.976, "b": 15.542, "c": 8.969, "beta": 109.58}, "sites": [["Cs", "4i", 0.2635, 0, 0.7442], ["Cs", "8j", 0.239, 0.3256, 0.7413], ["At", "2a", 0, 0, 0], ["Br", "2d", 0, 0.5, 0.5], ["Br", "4g", 0, 0.3319, 0], ["Br", "4h", 0, 0.1607, 0.5]], "relaxed_in": "r²SCAN+rVV10", "starting_structure": "a guess, made by putting other elements into another crystal's structure, with its cell estimated from like compounds, by learned potentials and a fit to DFT's volumes"}, "ground_state": {"method": "r²SCAN+rVV10", "program": "dft", "energy_above_hull_meV_per_atom": 49, "magnetic_order": "none"}, "notes_on_the_results": {"notes": ["Without the coupling, the valence edge at Γ has three levels within 49 meV. With it, the second pair of levels there lies 34 meV lower than the first, and the third 1.16 eV lower. The closest fit to one threefold level has a split-off energy of 1.14 eV. That doesn't count as a value, since without the coupling another level lies 615 meV lower, and the coupling here may be strong enough to mingle the two.", "Without the coupling, the conduction edge isn't a threefold level that lies clear of the other bands, so it gets no split-off energy."]}, "run_times": {"this_property": ["r²SCAN single point (12 atoms, 3×3×3 k-mesh): 23 s on 4 vCPUs (Intel Xeon).", "r²SCAN single point (12 atoms, 80 k-points): 13 s on 16 vCPUs (Intel Xeon).", "r²SCAN single point with band energies (12 atoms, 3×3×3 k-mesh, bands at 52 k-points): 26 s on 16 vCPUs (Intel Xeon).", "r²SCAN single point with band energies (12 atoms, 3×3×3 k-mesh, bands at 22 k-points): 38 s on 4 vCPUs (Intel Xeon).", "r²SCAN+SOC single point with band energies (12 atoms, 3×3×3 k-mesh, with a search for the band edges over many further k-points): 7.5 min on 16 vCPUs (Intel Xeon).", "Together these used 2.2 vCPU-hours."]}}